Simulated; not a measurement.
{"formula": "Mn6Co5Ga", "space_group": "Cmmm", "property": "Bader charges", "method": {"name": "r²SCAN, with Bader's analysis of the density", "program": "our DFT code", "known_error": "In our tests on over 100 crystals, our DFT code's and VASP's mean charges of an element differed by 0.01 e in the median, and by about 0.3 e at most, in perchlorates, where our DFT code's match a calculation with all the electrons."}, "notes": ["Sites are numbered by element in the order of the structure's list, and are given only where an element's atoms differ by 0.05 e or more.", "A Bader charge is not an oxidation state: in a salt it's usually smaller, and in an alloy it also counts how the atoms share the space.", "Our own script averages the atoms' charges, and gives any maximum of the density on a bond between two like atoms of a non-metal or metalloid to those atoms.", "Electrons between the atoms, as in an electride, count as an atom's unless the density has a maximum there.", "The remaining notes are on the crystal's structure and ground state.", "r²SCAN puts the magnetic metals Cr, Fe and Co too low in energy beside many of their compounds, so one that has been made can seem unstable, most of all where that element is among its competing phases.", "r²SCAN can give a metal moments that are too large, or that the real one lacks, and can choose the wrong order.", "r²SCAN's large moments on Mn made several metals' volumes over 5% too large in our tests."], "values": {"mean_charges_e": {"Mn": 0.44, "Co": -0.45, "Ga": -0.39}, "charges_of_unlike_sites_e": {"Mn1": 0.41, "Mn2": 0.46, "Co1": -0.43, "Co2": -0.5, "Co3": -0.41}, "mean_basin_volumes_Å3": {"Mn": 11.2, "Co": 13.0, "Ga": 15.0}}, "structure": {"cell": {"a": 4.099, "b": 12.304, "c": 5.844}, "sites": [["Mn", "4k", 0, 0, 0.2326], ["Mn", "8n", 0, 0.3274, 0.2436], ["Co", "2b", 0.5, 0, 0], ["Co", "4i", 0, 0.1653, 0], ["Co", "4j", 0, 0.1639, 0.5], ["Ga", "2c", 0.5, 0, 0.5]], "relaxed_in": "r²SCAN", "starting_structure": "a calculated one from the Alexandria database"}, "ground_state": {"method": "r²SCAN", "program": "our DFT code", "energy_above_hull_meV_per_atom": 26, "magnetic_order": "ferromagnetic"}, "run_times": {"this_property": ["Our DFT code, r²SCAN single point with Bader charges (12 atoms, 576 k-points, spin-polarised): 62 s on 16 vCPUs (AMD EPYC)."]}}